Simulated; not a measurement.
{"formula": "La3PuO4Cl4", "space_group": "Pmm2", "property": "relaxed structure and formation energy", "method": {"name": "r²SCAN+U (U = 1 eV on Pu)", "program": "dft", "known_error": "On 18 oxides and halides of Np and Pu in our tests, each left out of the fit of its elements' energies, it missed measured formation enthalpies by 0.04 eV per atom on average, but, partly against estimated enthalpies, it put some halides 0.05 to 0.27 too low."}, "notes": ["A learned potential took the relaxation's first steps, and DFT finished it. No distortion of lower symmetry was looked for, except any that an order of spins or orbitals brings, so the crystal may be unstable against one.", "The values with spin–orbit coupling rest on a further run, with no atom moved and the spins started along c. All the others leave it out.", "The hull is built from a list of measured and predicted phases of these elements, in the same method. Most of those were relaxed by a learned potential and then loosely by DFT, which in a few left the potential's cell as it was.", "The energies of the metals with a U, and of O₂, F₂ and Cl₂, each have a shift that is fitted to measured formation enthalpies.", "The density takes Pu's mass number as 244.", "A label such as La1 counts that element's sites, in the structure's order.", "The formation energy is relative to double hcp La, Pu's fitted energy, O₂'s fitted energy and Cl₂'s fitted energy.", "Our list of phases has no other structure of this formula, so none was compared.", "The moments on plutonium are the spins alone, without the orbital moment, which opposes the spin and is usually as large or larger. The real moments on plutonium, and their order, may be quite different, or they may vanish. With five 5f electrons plutonium's real moment is about 1 μB at most, and with six it is zero, so a larger spin here doesn't mean a larger real moment.", "Plutonium has no stable isotope, so this crystal is radioactive.", "The formation energy isn't corrected for spin–orbit coupling.", "In our tests on NpO₂ and PuO₂, the gap in r²SCAN+U was 0.9 to 1.4 eV too narrow (against the measured gaps in McCleskey et al., J. Appl. Phys. 113, 013515, 2013).", "With spin–orbit coupling a gap in r²SCAN+U is usually too narrow, so it needn't be nearer the real one than the gap without.", "r²SCAN+U can choose the wrong magnetic order, or give one to a crystal that really has none."], "caution": "Some of these results are doubtful; see the notes after them.", "values": {"formation_energy_eV_per_atom": -3.459, "energy_above_hull_meV_per_atom": 2, "band_gap_eV": 1.55, "gap_is_direct": true, "least_direct_gap_eV": 1.55, "density_g_per_cm3": 6.19, "volume_Å3_per_atom": 19.37, "magnetic_order": "ferromagnetic", "kind_of_order_is_decided_in_this_method": false, "net_moment_μB_per_formula_unit": 5.0, "band_gap_with_spin_orbit_eV": 1.42, "dimensions_of_bonding": 3, "is_polar": true, "nearest_neighbours_Å": {"Pu–O": 2.34, "La–O": 2.38, "Pu–Cl": 3.15, "La–Cl": 3.16}, "neighbours": {"La1 and La2": "4 O at 2.38 to 2.41 Å and 5 Cl at 3.16 to 3.20 Å [1 more Cl at 3.76 to 3.77 Å]", "Pu": "4 O (2 at 2.34 and 2 at 2.36 Å) and 5 Cl (1 at 3.15 and 4 at 3.19 Å) [1 more Cl at 3.78 Å]", "O1": "4 La (2 at 2.38 and 2 at 2.39 Å)", "O2": "2 Pu at 2.36 Å and 2 La at 2.38 Å", "O3": "1 Pu at 2.34 Å and 3 La (2 at 2.38 and 1 at 2.41 Å)", "Cl1": "5 La (1 at 3.16 and 4 at 3.20 Å)", "Cl2": "1 Pu at 3.15 Å and 4 La at 3.20 Å", "Cl3": "3 La (1 at 3.17 and 2 at 3.19 Å) and 2 Pu at 3.19 Å"}, "shortest_distances_of_other_pairs_Å": {"La–Pu": 3.76, "La–La": 3.79}, "lowest_mixture_of_other_formulas": [{"formula": "LaOCl", "space_group": "P4/nmm", "share_of_atoms": 0.75, "formation_energy_eV_per_atom": -3.552, "structure_is_from": "the Materials Project"}, {"formula": "PuOCl", "space_group": "P4/nmm", "share_of_atoms": 0.25, "formation_energy_eV_per_atom": -3.19, "structure_is_from": "the Materials Project"}], "energy_above_that_mixture_meV_per_atom": 2}, "structure": {"cell": {"a": 4.095, "b": 8.191, "c": 6.931}, "sites": [["La", "1a", 0, 0, 0], ["La", "2h", 0.5, 0.2513, 0.3512], ["Pu", "1b", 0, 0.5, 0.0035], ["O", "1c", 0.5, 0, 0.1759], ["O", "1d", 0.5, 0.5, 0.1738], ["O", "2g", 0, 0.2537, 0.1751], ["Cl", "1a", 0, 0, 0.5439], ["Cl", "1b", 0, 0.5, 0.549], ["Cl", "2h", 0.5, 0.2515, 0.8091]], "relaxed_in": "r²SCAN+U (U = 1 eV on Pu)", "before_relaxation": {"source": "a calculated one, made by putting other elements into a structure from the Materials Project or the Crystallography Open Database and relaxing it with the learned potential PET-OMat", "space_group": "Pmm2", "cell": {"a": 4.099, "b": 8.198, "c": 6.956}, "sites": [["La", "1a", 0, 0, 0], ["La", "2h", 0.5, 0.2507, 0.353], ["Pu", "1b", 0, 0.5, 0.0094], ["O", "1c", 0.5, 0, 0.177], ["O", "1d", 0.5, 0.5, 0.1726], ["O", "2g", 0, 0.2547, 0.1769], ["Cl", "1a", 0, 0, 0.5457], ["Cl", "1b", 0, 0.5, 0.5519], ["Cl", "2h", 0.5, 0.2509, 0.8103]]}}, "notes_on_the_results": {"notes": ["Through its 4 O and 5 Cl, La1 shares faces with 2 La and 2 Pu, edges with 8 La, and corners with 4 Pu. Through its 4 O and 5 Cl, La2 shares faces with 4 La, edges with 4 La and 4 Pu, and corners with 4 La. Through its 4 O and 5 Cl, Pu shares faces with 2 La and 2 Pu, edges with 8 La, and corners with 4 La.", "The relaxed crystal is itself among the listed phases, one built by analogy with a form of La₃GdO₄Cl₄.", "The magnetic order is undecided, since the lowest states are too close to rank with confidence.", "An order of the f orbitals shifts atoms by up to 0.03 Å, which is averaged out in the structure that is given. Before that averaging, Pu has 4 O (3 at 2.34 and 1 at 2.39 Å).", "Occupations of the f shells' natural orbitals, out of 1 for each spin, with U = 1 eV on Pu: Pu, majority 0.99 × 5, 0.06, 0.04 and minority 0.04, 0.03 × 2, 0.02 × 3, 0.01. These 5f orbitals are found without spin–orbit coupling, which would mix them, so the real states are combinations of them.", "The electrons with a U may settle in several states, and this is the lowest that a search found in this cell. The orbitals with a U have less symmetry than the starting structure, and the atoms were free to follow.", "The band gap is direct, at Γ. Both edges of the gap belong to the majority spin."]}, "run_times": {"relaxation_and_ground_state": ["r²SCAN+U single point, 13 runs (spin-polarised): from 18 s (12 atoms, 24 k-points, light settings) to 2.1 min (12 atoms, 54 k-points) on 4 vCPUs, summing to 15 min.", "r²SCAN+U single point, 5 runs (spin-polarised, light settings): from 17 s (24 atoms, 3×3×3 k-mesh) to 38 s (24 atoms, 24 k-points) on 16 vCPUs, summing to 2.2 min.", "r²SCAN+U search for the lowest filling of the orbitals, 3 runs (12 atoms, spin-polarised, light settings): from 31 s (12 k-points) to 1.9 min (18 k-points) on 4 vCPUs, summing to 3.1 min.", "r²SCAN+U relaxation, 4 runs (12 atoms, spin-polarised): from 4.8 min (54 k-points, 8 steps) to 15 min (54 k-points, 5 steps) on 4 vCPUs, summing to 33 min.", "r²SCAN+U relaxation (12 atoms, 168 k-points, spin-polarised, 2 steps): 15 s on one H100 GPU.", "r²SCAN+U relaxation, 2 runs (spin-polarised): 3.5 min (24 atoms, 96 k-points, 2 steps) and 9.7 min (48 atoms, 48 k-points, 3 steps) on 16 vCPUs (AMD EPYC).", "r²SCAN+U single point with band energies, 3 runs (12 atoms, spin-polarised): from 89 s (36 k-points, bands at 16 k-points) to 7.5 min (192 k-points, bands at 6 k-points) on 4 vCPUs (Intel Xeon), summing to 12 min.", "r²SCAN+U+SOC single point with band energies, 2 runs (12 atoms, 36 k-points): 2.0 min (bands at 16 k-points) and 4.8 min (with a search for the band edges over many further k-points) on 16 vCPUs.", "Together these used 10 vCPU-hours and 15 s of an H100."]}}